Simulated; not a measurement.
{"material": "amorphous Ti₀.₈Ga₀.₂O₁.₆₃N₀.₁₈ on GaN", "family": "amorphous insulators on GaN and silicon carbide", "design": {"channel": "GaN", "host": "Ti", "guest": "Ga", "share": 0.2, "nitrogen": 0.1}, "what": "one cell of amorphous Ti₀.₈Ga₀.₂O₁.₆₃N₀.₁₈", "formula": "Ga8Ti32N8O64", "method": "Quenched from the melt with the learned potential PET-MAD, which also gave the vibrations, and relaxed with its cell in r²SCAN (our DFT code). The gap with vibrations is from one snapshot, so its difference from the gap at rest is noisy. A gap is at Γ. It passes over one filled level for every 20 anions, and up to as many empty ones that are spread over fewer than ten atoms. The number of empty levels that are passed over is 0 in r²SCAN, 0 in HSE06, and in dielectric-dependent PBE0 0 at rest and 1 in the snapshot. So those four gaps may not all end on the same level. With no empty level passed over in each, and the same filled ones, the gaps would be 2.85, 3.89, 4.35 and 4.45 eV. Our DFT code is version 0.2.0, and VASP is version 6.6.1, in our patched build r10. PET-MAD gives forces in two ways, as the gradient of its energy and by a quicker direct prediction, which needn't agree with it. This cell was quenched with the gradient, and the glasses in the method's own check against measurements with the direct forces. The optical permittivity is from r²SCAN in VASP.", "check_against_measurements": {"summary": "Barriers for holes were compared with 18 photoemission values from three groups, mostly of simple oxides on GaN. A change of insulator within one group's values was 0.63 eV off, against 1.03 eV for predicting no change, but among the metal oxides alone it was hardly better than predicting no change. Barriers for electrons failed the same check (1.6 eV off, no better than no change), and oxynitrides, the interface's own dipole and the other properties are unchecked.", "properties": {"barrier for holes": {"bar": "missed, with an error in a change of 0.63 eV, where 0.5 was allowed and predicting no change gives 1.03", "least_change_taken_as_resolved": "0.65 eV"}}, "failed": {"barrier for electrons": "an error in a change of 1.63 eV, against a bar of 0.50 and 1.60 for predicting no change"}}, "known_limit": "Against 12 measured cases on GaN and SiC, ten of this method's conduction edges were within about 0.8 eV, as often high as low. MgO's was about 3 eV too low, and that of an oxide of Al and Ti 1.5 eV too high. So a change in the barrier for electrons between insulators was no better than predicting none.", "caveats": ["By our own rule, a cell is partly crystallised if its cations' strongest Bragg peak is over half a perfect crystal's. Glassy ones have 0.15 to 0.4 of it, and some lie between.", "The hybrid's gaps of these glasses can miss those of real films by about 2 eV either way. Silica's is 9.9 eV against a measured 8.9 (Afanas'ev and Stesmans, 2000), and MgO's barriers on GaN are 2.3 eV for holes and 0.1 for electrons, against a measured 1.2 and 2.8 (Supardan and colleagues, 2019)."], "quench_ps": 14.4, "partly_crystallised": false, "density_g_cm3": 3.57, "optical_permittivity_zz": 4.624, "gap_ev": {"r2scan": 2.854, "hse06": 3.889, "dielectric_dependent_pbe0": 4.353, "dielectric_dependent_pbe0_with_vibrations": 4.606}, "cations": {"Ga": {"anions_around": 4.125, "median_bond_angstrom": 1.878}, "Ti": {"anions_around": 5.188, "median_bond_angstrom": 1.908}}, "largest_force_left_ev_angstrom": 0.038, "structure_from_learned_potential": {"lattice_angstrom": [[11.466, 0.0, 0.0], [0.0, 11.466, 0.0], [0.0, 0.0, 11.466]], "sites_fractional": [["O", 0.5557, 0.6685, 0.9996], ["O", 0.5851, 0.3515, 0.685], ["O", 0.4019, 0.9431, 0.1765], ["O", 0.0156, 0.7363, 0.1183], ["Ti", 0.3542, 0.8228, 0.2677], ["Ti", 0.9636, 0.2021, 0.7731], ["Ga", 0.8651, 0.6913, 0.0827], ["Ti", 0.642, 0.5154, 0.9654], ["O", 0.0885, 0.5945, 0.9691], ["O", 0.1089, 0.0738, 0.1447], ["N", 0.9591, 0.1999, 0.2655], ["Ti", 0.2229, 0.802, 0.6453], ["O", 0.781, 0.8066, 0.0154], ["O", 0.9702, 0.7348, 0.3619], ["O", 0.0537, 0.3345, 0.1003], ["Ti", 0.7751, 0.9749, 0.0968], ["Ga", 0.4597, 0.6113, 0.1221], ["O", 0.2831, 0.6984, 0.5497], ["N", 0.351, 0.8947, 0.7016], ["Ti", 0.3579, 0.4004, 0.8437], ["O", 0.9222, 0.7361, 0.7858], ["Ti", 0.6696, 0.2837, 0.8046], ["O", 0.825, 0.2772, 0.7777], ["Ti", 0.4978, 0.3322, 0.1261], ["O", 0.5061, 0.0777, 0.3418], ["O", 0.4886, 0.1584, 0.0803], ["Ti", 0.8342, 0.791, 0.3303], ["O", 0.6159, 0.9247, 0.0992], ["O", 0.9728, 0.3873, 0.4412], ["O", 0.6975, 0.5481, 0.8], ["O", 0.7093, 0.7395, 0.4271], ["O", 0.1719, 0.1283, 0.7479], ["O", 0.1783, 0.707, 0.7612], ["Ti", 0.9961, 0.4421, 0.5925], ["O", 0.6347, 0.2909, 0.2293], ["O", 0.2772, 0.2823, 0.548], ["N", 0.0928, 0.9474, 0.3426], ["O", 0.021, 0.1656, 0.9209], ["O", 0.212, 0.4551, 0.8303], ["Ti", 0.7148, 0.5874, 0.4934], ["Ti", 0.107, 0.5731, 0.8185], ["Ti", 0.6315, 0.3234, 0.3869], ["O", 0.8452, 0.3867, 0.2058], ["Ti", 0.3763, 0.1746, 0.9518], ["O", 0.3649, 0.8954, 0.4115], ["N", 0.3841, 0.2434, 0.7858], ["O", 0.3868, 0.4588, 0.6655], ["O", 0.6253, 0.1348, 0.795], ["Ti", 0.3047, 0.3287, 0.3777], ["O", 0.7634, 0.2321, 0.4101], ["Ti", 0.1178, 0.1029, 0.3081], ["Ti", 0.7301, 0.4997, 0.2119], ["Ti", 0.7002, 0.9924, 0.8069], ["O", 0.4861, 0.6788, 0.7218], ["O", 0.2783, 0.1314, 0.357], ["O", 0.7859, 0.0054, 0.9318], ["O", 0.0374, 0.295, 0.6566], ["Ti", 0.5284, 0.0413, 0.1891], ["Ga", 0.2831, 0.5385, 0.559], ["O", 0.3065, 0.4767, 0.4159], ["Ti", 0.3822, 0.0477, 0.4442], ["Ti", 0.157, 0.6218, 0.1149], ["O", 0.5826, 0.5521, 0.5576], ["Ga", 0.9247, 0.2323, 0.4304], ["O", 0.8023, 0.9133, 0.7008], ["O", 0.8474, 0.529, 0.5818], ["O", 0.4888, 0.4947, 0.8652], ["Ti", 0.9694, 0.8923, 0.7538], ["O", 0.1578, 0.3096, 0.3171], ["N", 0.5838, 0.885, 0.8431], ["O", 0.393, 0.3413, 0.9953], ["Ti", 0.7349, 0.8479, 0.5657], ["Ti", 0.5406, 0.5337, 0.7132], ["O", 0.7913, 0.6529, 0.2281], ["O", 0.0877, 0.5272, 0.2217], ["Ga", 0.0075, 0.9599, 0.4832], ["O", 0.784, 0.5555, 0.0269], ["O", 0.3988, 0.3362, 0.2403], ["O", 0.325, 0.0328, 0.8788], ["Ti", 0.0124, 0.1832, 0.0887], ["Ga", 0.6215, 0.8099, 0.9822], ["Ti", 0.4349, 0.2854, 0.623], ["Ga", 0.1502, 0.1825, 0.5827], ["Ti", 0.8356, 0.6101, 0.7341], ["Ti", 0.0273, 0.3831, 0.2478], ["O", 0.6478, 0.3497, 0.9493], ["O", 0.23, 0.1828, 0.9947], ["O", 0.1275, 0.5191, 0.5996], ["O", 0.3071, 0.5841, 0.0858], ["Ti", 0.1607, 0.0672, 0.8935], ["O", 0.4903, 0.3097, 0.464], ["N", 0.6915, 0.4761, 0.371], ["Ti", 0.7973, 0.2116, 0.2189], ["N", 0.5733, 0.4863, 0.1262], ["N", 0.0337, 0.1249, 0.4819], ["O", 0.2476, 0.042, 0.5672], ["O", 0.4476, 0.1184, 0.5954], ["Ga", 0.0642, 0.8175, 0.2518], ["O", 0.7426, 0.7052, 0.6371], ["O", 0.9435, 0.063, 0.7187], ["O", 0.86, 0.8957, 0.2097], ["O", 0.2127, 0.7564, 0.2148], ["Ti", 0.5011, 0.8341, 0.7123], ["O", 0.8507, 0.1439, 0.0814], ["O", 0.0715, 0.9314, 0.8678], ["Ti", 0.3339, 0.0601, 0.7045], ["O", 0.7016, 0.0739, 0.214], ["O", 0.8494, 0.911, 0.4629], ["O", 0.4595, 0.713, 0.2445], ["O", 0.9647, 0.5076, 0.7613], ["O", 0.0609, 0.8735, 0.6181], ["O", 0.5908, 0.9013, 0.5926]]}, "structure_after_r2scan": {"lattice_angstrom": [[11.208, -0.147, -0.268], [-0.147, 11.524, 0.032], [-0.268, 0.032, 11.624]], "sites_fractional": [["O", 0.552, 0.6706, 0.9986], ["O", 0.5882, 0.3539, 0.6895], ["O", 0.4055, 0.9419, 0.1789], ["O", 0.017, 0.7376, 0.1264], ["Ti", 0.3664, 0.8228, 0.2735], ["Ti", 0.9655, 0.207, 0.773], ["Ga", 0.8621, 0.6921, 0.0887], ["Ti", 0.6416, 0.5167, 0.9658], ["O", 0.0841, 0.596, 0.9766], ["O", 0.1072, 0.0825, 0.153], ["N", 0.9501, 0.1973, 0.2667], ["Ti", 0.2185, 0.7958, 0.6459], ["O", 0.7742, 0.8069, 0.0242], ["O", 0.9741, 0.735, 0.3667], ["O", 0.0559, 0.3341, 0.1065], ["Ti", 0.7751, 0.9706, 0.0932], ["Ga", 0.4659, 0.6169, 0.1252], ["O", 0.2818, 0.699, 0.5504], ["N", 0.3489, 0.892, 0.6995], ["Ti", 0.3572, 0.3988, 0.841], ["O", 0.9215, 0.7373, 0.7856], ["Ti", 0.6756, 0.2876, 0.811], ["O", 0.8333, 0.2912, 0.7849], ["Ti", 0.4931, 0.3339, 0.1295], ["O", 0.5143, 0.0855, 0.3413], ["O", 0.4906, 0.1603, 0.0824], ["Ti", 0.8338, 0.7879, 0.3318], ["O", 0.6104, 0.9356, 0.0815], ["O", 0.9673, 0.3847, 0.4368], ["O", 0.6997, 0.5501, 0.8011], ["O", 0.7052, 0.7325, 0.423], ["O", 0.166, 0.1263, 0.7424], ["O", 0.1783, 0.7033, 0.7631], ["Ti", 0.9913, 0.4411, 0.5862], ["O", 0.6346, 0.288, 0.2249], ["O", 0.2764, 0.2833, 0.5487], ["N", 0.0927, 0.9501, 0.3465], ["O", 0.0275, 0.1678, 0.9198], ["O", 0.2085, 0.4541, 0.8343], ["Ti", 0.7043, 0.5819, 0.4898], ["Ti", 0.1073, 0.5742, 0.8291], ["Ti", 0.6228, 0.3134, 0.3831], ["O", 0.8462, 0.3891, 0.2061], ["Ti", 0.3834, 0.1722, 0.9479], ["O", 0.3739, 0.8994, 0.4134], ["N", 0.3855, 0.2438, 0.7833], ["O", 0.3833, 0.4566, 0.6665], ["O", 0.6372, 0.1365, 0.8036], ["Ti", 0.3111, 0.3299, 0.3829], ["O", 0.7513, 0.2323, 0.4272], ["Ti", 0.1157, 0.1062, 0.3122], ["Ti", 0.7281, 0.4969, 0.2173], ["Ti", 0.7149, 0.9958, 0.8035], ["O", 0.4851, 0.6776, 0.7208], ["O", 0.2833, 0.1341, 0.3601], ["O", 0.8035, 0.994, 0.9303], ["O", 0.0344, 0.2961, 0.6526], ["Ti", 0.5331, 0.0448, 0.1901], ["Ga", 0.284, 0.5396, 0.5554], ["O", 0.3133, 0.478, 0.4173], ["Ti", 0.3924, 0.0517, 0.4444], ["Ti", 0.1557, 0.6229, 0.1227], ["O", 0.57, 0.5472, 0.5543], ["Ga", 0.9156, 0.2286, 0.4284], ["O", 0.7994, 0.9083, 0.6927], ["O", 0.8415, 0.5284, 0.5788], ["O", 0.49, 0.4949, 0.8619], ["Ti", 0.966, 0.8915, 0.7512], ["O", 0.1559, 0.3057, 0.3248], ["N", 0.5916, 0.8877, 0.8309], ["O", 0.3935, 0.3393, 0.9911], ["Ti", 0.7284, 0.8421, 0.5568], ["Ti", 0.5419, 0.535, 0.7101], ["O", 0.7884, 0.6504, 0.2306], ["O", 0.0881, 0.5263, 0.228], ["Ga", 0.0079, 0.9609, 0.4821], ["O", 0.7875, 0.5577, 0.028], ["O", 0.4011, 0.3381, 0.2452], ["O", 0.3297, 0.0337, 0.8712], ["Ti", 0.0128, 0.1866, 0.0831], ["Ga", 0.6141, 0.8132, 0.9727], ["Ti", 0.4358, 0.2853, 0.6276], ["Ga", 0.1473, 0.1851, 0.5831], ["Ti", 0.8351, 0.6098, 0.7297], ["Ti", 0.026, 0.3825, 0.253], ["O", 0.653, 0.354, 0.9512], ["O", 0.2381, 0.1704, 0.9963], ["O", 0.1255, 0.5179, 0.5859], ["O", 0.3066, 0.5884, 0.0958], ["Ti", 0.1627, 0.0657, 0.8868], ["O", 0.4841, 0.3024, 0.4661], ["N", 0.684, 0.4695, 0.3702], ["Ti", 0.7958, 0.2138, 0.2036], ["N", 0.5718, 0.4874, 0.1245], ["N", 0.0293, 0.1251, 0.4803], ["O", 0.2458, 0.0434, 0.5645], ["O", 0.4535, 0.1176, 0.6009], ["Ga", 0.0703, 0.8168, 0.2608], ["O", 0.7362, 0.7021, 0.6329], ["O", 0.928, 0.0674, 0.7278], ["O", 0.8562, 0.8928, 0.2131], ["O", 0.219, 0.7558, 0.2269], ["Ti", 0.5014, 0.8314, 0.7021], ["O", 0.8436, 0.1547, 0.0685], ["O", 0.0731, 0.9301, 0.8686], ["Ti", 0.3343, 0.0567, 0.6991], ["O", 0.7081, 0.07, 0.2127], ["O", 0.8466, 0.9065, 0.4601], ["O", 0.4743, 0.7177, 0.2472], ["O", 0.9685, 0.5115, 0.7559], ["O", 0.057, 0.875, 0.62], ["O", 0.5816, 0.8932, 0.5767]]}, "run_times": ["r²SCAN and HSE06 on the channel's crystal in our DFT code (4 atoms): 11 s on 16 vCPUs (Intel Xeon).", "melt and quench of the insulator on the channel with PET-MAD, 10 runs (289 atoms): 580 to 1,475 s each on 16 vCPUs (AMD EPYC, Intel Xeon).", "r²SCAN relaxation of the stack in our DFT code, 10 runs (379 atoms): 404 to 750 s each on 16 vCPUs (Intel Xeon).", "melt, quench and vibrations of the glass with PET-MAD, on its energy's gradient, 6 runs (112 atoms): 4,351 to 4,649 s each on 4 vCPUs (AMD EPYC).", "r²SCAN relaxation of the glass in our DFT code, 6 runs (112 atoms): 147 to 460 s each on 16 vCPUs (AMD EPYC, Intel Xeon).", "levels of the glass in our DFT code, once with HSE06 and twice with dielectric-dependent PBE0, 6 runs (112 atoms): 397 to 775 s each on 16 vCPUs (AMD EPYC, Intel Xeon).", "r²SCAN bands of the glass on 2×2×2 k-points in our DFT code (112 atoms): 45 s on 16 vCPUs (Intel Xeon)."]}